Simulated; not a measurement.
{"formula": "RbSnVCl6", "space_group": "P312", "property": "electric field gradients and quadrupole couplings", "method": {"name": "r²SCAN+U+rVV10 (U = 1 eV on V)", "program": "dft", "known_error": "In our tests on 74 crystals, none a known magnet or with a U, 83 quadrupole couplings lay typically 10% from the measured ones, but small ones can be far off, and in four salts with nearly degenerate d orbitals Fe's Mössbauer splittings were mostly 1.6 to 3 times too large."}, "notes": ["The gradients are for atoms at rest. Vzz is the tensor's principal value of largest size. A coupling is the size of eQVzz/h, for the isotope's tabulated quadrupole moment Q (Stone, IAEA, INDC(NDS)-0833, 2021).", "Spin–orbit coupling is left out, which can move the gradients at and beside Sn. In our tests it moved some heavy elements' by next to nothing, and Bi's in Bi₂Se₃ by over half.", "The gradients are those of the magnetic state, whose order, uneven filling of the orbitals or slight distortion can give a site a gradient or an asymmetry that the structure's symmetry forbids. Where it makes a site's atoms differ, the largest is given. An NQR line leaves out the hyperfine field of that order, which would split it.", "The remaining notes are on the crystal's structure and ground state.", "In our tests on five chlorides and bromides, the gap in r²SCAN with a U was up to 1.5 eV too narrow.", "r²SCAN+U+rVV10 can choose the wrong magnetic order, or give one to a crystal that really has none."], "caution": "The crystal's structure or ground state is in some doubt; see the notes after the results.", "structure": {"cell": {"a": 6.887, "c": 6.769}, "sites": [["Rb", "1a", 0, 0, 0], ["Sn", "1d", "1/3", "2/3", 0.5], ["V", "1f", "2/3", "1/3", 0.5], ["Cl", "6l", 0.3892, 0.0443, 0.7069]], "relaxed_in": "r²SCAN+U+rVV10 (U = 1 eV on V)", "starting_structure": "a calculated one from the Alexandria database"}, "values": {"sites": {"Rb": {"Vzz_1e21_V_per_m2": -1.74, "asymmetry": 0.0, "isotope": "87Rb", "quadrupole_coupling_size_MHz": 5.63, "highest_NQR_line_MHz": 2.82}, "Sn": {"Vzz_1e21_V_per_m2": 3.48, "asymmetry": 0.0}, "V": {"Vzz_1e21_V_per_m2": 6.92, "asymmetry": 0.0, "isotope": "51V", "quadrupole_coupling_size_MHz": 8.69, "highest_NQR_line_MHz": 1.86}, "Cl": {"Vzz_1e21_V_per_m2": -8.0, "asymmetry": 0.74, "Vzz_axis": "at 88° to its shortest bond (to V)", "isotope": "35Cl", "quadrupole_coupling_size_MHz": 15.8, "highest_NQR_line_MHz": 8.6}}}, "ground_state": {"method": "r²SCAN+U+rVV10", "program": "dft", "energy_above_hull_meV_per_atom": 87, "magnetic_order": "ferromagnetic", "kind_of_order_is_decided_in_this_method": false}, "notes_on_the_results": {"notes": ["By Löwdin's projections, Cl's p orbital along the axis of Vzz holds 1.94 electrons, and the two across it 1.79 each on average. These counts move charge from anions to cations, so they compare only between sites with like neighbours, and to about 0.03 electron. In our tests an imbalance of under 0.2 electron followed the gradient poorly.", "The remaining notes are on the crystal's structure and ground state.", "The magnetic order is undecided, since the lowest states are too close to rank with confidence.", "The electrons with a U may settle in several states, and this is the lowest that a search found in this cell."]}, "run_times": {"this_property": ["r²SCAN+U+rVV10 single point with electric field gradients (9 atoms, 150 k-points, spin-polarised): 89 s on 4 vCPUs (Intel Xeon).", "r²SCAN+U+rVV10 single point (9 atoms, 150 k-points, spin-polarised): 67 s on 4 vCPUs (Intel Xeon).", "Together these used 10 vCPU-minutes."]}}